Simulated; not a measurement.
{"formula": "C10H10Br2O6", "space_group": "Cc", "property": "effective masses", "method": {"name": "r²SCAN+rVV10 without spin–orbit coupling or phonons, as the bare bands' conductivity masses, averaged over each edge's carriers at 300 K", "program": "The DFT code and BoltzTraP2 26.3.1"}, "notes": ["A carrier's mass is the harmonic mean over directions.", "The distance to the next band is the least at one k-point, among the states within 0.1 eV of the edge.", "Values are capped at 50 mₑ. A heavier mass is only rough, and the interpolation's noise can make it far too light.", "Coordinates of k are in the reciprocal axes of the conventional cell.", "The remaining notes are on the crystal's structure and ground state.", "In a crystal of molecules, the gap in r²SCAN+rVV10 was typically 35 to 45% narrower than by G₀W₀ in our tests."], "values": {"electron_mass_mₑ": 6.0, "electron_masses_by_direction_mₑ": {"along b": 2.1, "along [101]": "over 50", "at 14° from [10−1]": "over 50"}, "electron_density_of_states_mass_mₑ": 11, "effective_density_of_conduction_states_at_300_K_per_cm3": 8.7e+20, "conduction_bottom_at": "Γ", "distance_to_the_next_conduction_band_eV": 0.0, "hole_mass_mₑ": 4.9, "hole_masses_by_direction_mₑ": {"along b": 1.7, "at 10° from c": 36, "at 10° from the normal to the bc plane": "over 50"}, "hole_density_of_states_mass_mₑ": 7.6, "effective_density_of_valence_states_at_300_K_per_cm3": 5.3e+20, "valence_top_at": "zone-boundary point k = (1, 0, 0)", "distance_to_the_next_valence_band_eV": 0.0}, "structure": {"cell": {"a": 16.259, "b": 6.192, "c": 13.27, "beta": 115.12}, "sites": [["C", "4a", 0, 0.0171, 0], ["C", "4a", 0.0267, 0.123, 0.4248], ["C", "4a", 0.0811, 0.1376, 0.0858], ["C", "4a", 0.1024, 0.2824, 0.4927], ["C", "4a", 0.1417, 0.3768, 0.417], ["C", "4a", 0.1674, 0.0172, 0.1328], ["C", "4a", 0.1682, 0.3121, 0.8356], ["C", "4a", 0.1759, 0.1753, 0.5902], ["C", "4a", 0.3583, 0.1173, 0.0632], ["C", "4a", 0.4576, 0.3928, 0.0662], ["H", "4a", 0.0498, 0.0184, 0.3758], ["H", "4a", 0.0742, 0.4153, 0.5227], ["H", "4a", 0.1307, 0.372, 0.7512], ["H", "4a", 0.1587, 0.1395, 0.8402], ["H", "4a", 0.2095, 0.2183, 0.2515], ["H", "4a", 0.2399, 0.3523, 0.8654], ["H", "4a", 0.3086, 0.0153, 0.0002], ["H", "4a", 0.3271, 0.2205, 0.1037], ["H", "4a", 0.4116, 0.0195, 0.125], ["H", "4a", 0.4676, 0.2873, 0.8675], ["O", "4a", 0.0765, 0.3152, 0.1221], ["O", "4a", 0.132, 0.4108, 0.9072], ["O", "4a", 0.1776, 0.2667, 0.3714], ["O", "4a", 0.235, 0.1059, 0.221], ["O", "4a", 0.3975, 0.2481, 0.0041], ["O", "4a", 0.4788, 0.424, 0.1641], ["Br", "4a", 0.2849, 0.3329, 0.661], ["Br", "4a", 0.4084, 0.2756, 0.4057]], "relaxed_in": "r²SCAN+rVV10", "starting_structure": "a measured one from the Crystallography Open Database"}, "ground_state": {"method": "r²SCAN+rVV10", "program": "dft", "energy_above_hull_meV_per_atom": 264, "magnetic_order": "none"}, "notes_on_the_results": {"notes": ["The conduction band comes within 0.02 eV of its bottom at the zone-boundary point k = (1, 0, 0) too.", "Electrons, whose edge lies at Γ: 2.10 mₑ along b, 54 along [101] and 1200 at 14° from [10−1], with a harmonic mean of 6.05. Their band comes within 0.02 eV of that edge at the zone-boundary point k = (1, 0, 0), where the gap counts as direct. Their density-of-states mass, with all bands and valleys, is 10.6 mₑ. At the edge's own wavevector, the next band lies 0.02 eV higher. Among the states within 0.1 eV of the edge, that vertical distance falls to zero.", "Holes, whose edge lies at the zone-boundary point k = (1, 0, 0): 1.73 mₑ along b, 36.1 at 10° from c and 120 at 10° from the normal to the bc plane, with a harmonic mean of 4.88. Their density-of-states mass, with all bands and valleys, is 7.61 mₑ. At the edge's own wavevector, the next band lies 0.03 eV lower. Among the states within 0.1 eV of the edge, that vertical distance falls to zero.", "The remaining notes are on the crystal's structure and ground state.", "Its volume ends 6% smaller than in the measured structure from which it began. The calculation leaves out thermal and zero-point expansion."], "on_the_method": {"known_error": "We have no test on crystals of molecules or on bands as narrow as its electrons' and holes', whose masses depend strongly on the functional, and whose real carriers often hop as small polarons."}}, "run_times": {"this_property": ["r²SCAN+rVV10 single point with band energies, 5 runs (56 atoms, 24 k-points): from 32 s (bands at 47 k-points) to 3.2 min (bands at 320 k-points) on 16 vCPUs (Intel Xeon), summing to 7.0 min.", "BoltzTraP2, band interpolation and Boltzmann transport (56 atoms, 4 bands, 227 irreducible k-points): 2 s on 4 vCPUs (AMD EPYC).", "Together these used 1.9 vCPU-hours."]}}